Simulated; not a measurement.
{"formula": "RbTl2Al3F12", "space_group": "R-3m", "property": "band gap", "method": {"name": "HSE06, without phonons or spin–orbit coupling, but for the values that name the coupling", "program": "dft", "known_error": "In our tests on ten halides of Tl or Pb, HSE06 without spin–orbit coupling missed the measured gap by 0.3 eV on average, either way."}, "notes": ["HSE06's band edges were sought on its k-mesh, at points where the ground state's bands lie at or near their edges, and where its own levels pointed to a narrower gap. So a place that symmetry doesn't fix is usually taken from those bands, and is only rough.", "The change that spin–orbit coupling makes to the gap is from HSE06 made self-consistent with it.", "In our tests on five halides of Tl or Pb, HSE06's gap with the coupling was 0.4 to 1.0 eV narrower than the measured one.", "Coordinates of k are in the reciprocal axes of the conventional cell."], "values": {"band_gap_eV": 6.82, "gap_type": "indirect", "valence_top_at": "near k = (0.2, 0.2, 0)", "conduction_bottom_at": "near k = (0.35, 0.28, 0.41)", "least_direct_gap_eV": 6.86, "least_direct_gap_at": "near k = (0.32, 0.29, 0.14)", "band_gap_with_spin_orbit_eV": 6.53, "least_direct_gap_with_spin_orbit_eV": 6.58}, "structure": {"cell": {"a": 7.055, "c": 18.29}, "sites": [["Rb", "3a", 0, 0, 0], ["Tl", "6c", 0, 0, 0.3676], ["Al", "9d", 0.5, 0, 0.5], ["F", "18h", 0.1232, 0.8768, 0.1524], ["F", "18h", 0.1402, 0.8598, 0.7388]], "relaxed_in": "r²SCAN", "starting_structure": "a calculated one from the Alexandria database"}, "ground_state": {"method": "r²SCAN", "program": "dft", "energy_above_hull_meV_per_atom": 14, "band_gap_eV": 6.14, "band_gap_with_spin_orbit_eV": 5.82, "magnetic_order": "none"}, "notes_on_the_results": {"notes": ["At their nearest, the two edges' k-points lie 0.26 Å⁻¹ apart."]}, "run_times": {"this_property": ["HSE06 single point with band energies, 2 runs (18 atoms): 17 s (16 k-points, bands at 5 k-points) and 29 s (25 k-points, bands at 6 k-points) on 16 vCPUs (Intel Xeon).", "HSE06+SOC single point with band energies (18 atoms, 16 k-points, bands at 5 k-points): 2.7 min on 16 vCPUs (Intel Xeon).", "Together these used 55 vCPU-minutes."]}}